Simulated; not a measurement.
{"formula": "Sr2SnN", "space_group": "Cmcm", "property": "electric field gradients and quadrupole couplings", "method": {"name": "r²SCAN+rVV10", "program": "dft", "known_error": "In our tests on 74 crystals, 83 quadrupole couplings of various elements lay typically 10% from the measured ones, and within 25% four times in five, though small ones can be far off."}, "notes": ["The gradients are for atoms at rest. Vzz is the tensor's principal value of largest size. A coupling is the size of eQVzz/h, for the isotope's tabulated quadrupole moment Q (Stone, IAEA, INDC(NDS)-0833, 2021). A site's number counts its element's sites in the structure's order.", "Spin–orbit coupling is left out, which can move the gradients at and beside Sn. In our tests it moved some heavy elements' by next to nothing, and Bi's in Bi₂Se₃ by over half."], "caution": "Some of these results are doubtful; see the notes after them.", "values": {"sites": {"Sr1": {"Vzz_1e21_V_per_m2": 9.9, "asymmetry": 0.34, "isotope": "87Sr", "quadrupole_coupling_size_MHz": 73.0, "highest_NQR_line_MHz": 12.1}, "Sr2": {"Vzz_1e21_V_per_m2": -11.1, "asymmetry": 0.48, "isotope": "87Sr", "quadrupole_coupling_size_MHz": 82.1, "highest_NQR_line_MHz": 13.4}, "Sn": {"Vzz_1e21_V_per_m2": -11.2, "asymmetry": 0.29}, "N": {"Vzz_1e21_V_per_m2": -0.72, "asymmetry": 0.15, "Vzz_axis": "along a", "isotope": "14N", "quadrupole_coupling_size_MHz": 0.354, "highest_NQR_line_MHz": 0.279}}}, "structure": {"cell": {"a": 3.736, "b": 20.797, "c": 5.19}, "sites": [["Sr", "4c", 0, 0.1142, 0.25], ["Sr", "4c", 0, 0.2834, 0.25], ["Sn", "4c", 0, 0.4602, 0.25], ["N", "4c", 0, 0.6967, 0.25]], "relaxed_in": "r²SCAN+rVV10", "starting_structure": "a calculated one from the Alexandria database"}, "ground_state": {"method": "r²SCAN+rVV10", "program": "dft", "energy_above_hull_meV_per_atom": 78, "magnetic_order": "none"}, "notes_on_the_results": {"notes": ["By Löwdin's projections, N's p orbital along the axis of Vzz holds 1.41 electrons, and the two across it 1.39 each on average. These counts move charge from anions to cations, so they compare only between sites with like neighbours, and to about 0.03 electron. In our tests an imbalance of under 0.2 electron followed the gradient poorly.", "At Sr1, Sr2 and Sn, a coarser mesh of k-points may change the gradient by up to a quarter, or by 0.04 × 10²¹ V/m² where it is small."]}, "run_times": {"this_property": ["r²SCAN+rVV10 single point with electric field gradients, 2 runs (8 atoms): 13 s (960 k-points) and 25 s (2,000 k-points) on 16 vCPUs.", "r²SCAN+rVV10 single point (8 atoms, 450 k-points): 12 s on 16 vCPUs (Intel Xeon).", "Together these used 13 vCPU-minutes."]}}